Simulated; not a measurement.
{"formula": "Cd3ZnO4", "space_group": "Pmn2_1", "property": "point defect", "of": {"defect": "Zn on Cd's site", "site": ["Cd", "4b", 0.2477, 0.3307, 0.498]}, "method": {"name": "r²SCAN supercell at one k-point, searched from several starting structures in PBEsol, corrected for its size, and set against HSE06's band edges", "program": "VASP 6.6.1, with our DFT code for the band edges and the permittivity, and pydefect 0.10.1 for the correction"}, "notes": ["An electron that might trap itself beside it wasn't sought. Only the nearest neighbours are listed, so longer bonds may be left out.", "The remaining notes are on the crystal's structure and ground state.", "The gap of an oxide of Zn, Cd, In or tetravalent Sn in r²SCAN is often half the real one."], "caution": "Some of these results are doubtful; see the notes after them.", "values": {"host_band_gap_eV": 1.3, "stable_charges": [0], "transition_levels": [], "formation_energy_with_fermi_level_at_valence_band_top_eV": {"0": -0.13}, "formation_energy_with_fermi_level_in_mid_gap_eV": -0.13, "growth_for_these_energies": {"favours_the_defect": "most", "chemical_potentials_from_elements_at_0_K_eV": {"Zn": -0.76, "Cd": 0.0}, "in_equilibrium_with": ["the phases into which the crystal would decompose, in its place", "solid CdO from the Materials Project", "solid ZnO from the Materials Project"]}}, "structure": {"cell": {"a": 7.052, "b": 6.117, "c": 5.57}, "sites": [["Cd", "2a", 0, 0.1581, 0], ["Cd", "4b", 0.2477, 0.3307, 0.498], ["Zn", "2a", 0, 0.8292, 0.4963], ["O", "2a", 0, 0.1361, 0.6028], ["O", "2a", 0, 0.8259, 0.1433], ["O", "4b", 0.233, 0.6771, 0.6003]], "relaxed_in": "r²SCAN", "starting_structure": "a calculated one from the Alexandria database"}, "ground_state": {"method": "r²SCAN", "program": "our DFT code", "energy_above_hull_meV_per_atom": 62, "magnetic_order": "none"}, "notes_on_the_results": {"notes": ["Its formation energy is below zero at every Fermi level, so either the crystal takes up this defect in bulk, or a competing phase that would limit it isn't listed.", "Charges from +2 to −2 were calculated, in a supercell of 64 atoms whose images lie 10.9 Å apart. There, at one mean-value k-point, away from Γ, VASP relaxed 18 defect structures with PBEsol, and then, with r²SCAN, the best at each charge that the defect held. A relaxation stops, often at its first step in the second functional, once it is predicted to gain under 4 meV more in the first or 8 meV in the second, and that gain is counted. One that runs out of steps may have up to 50 meV left. The size correction (after Kumagai and Oba) uses a static permittivity of 10.8 to 11.8 by axis, from our DFT code's perturbation theory with r²SCAN. That functional gives this crystal a direct gap of only 0.27 eV, so the permittivity is a rough one, from a coarse k-mesh that avoids the points of high symmetry. Of two sites it is on the one that is lowest at a charge of 0, by 0.06 eV in PBEsol. Its other charges were started only there, and on another site its levels may differ.", "Aligned by the mean electrostatic potential, HSE06's valence-band top lies 0.73 eV below r²SCAN's, and its conduction-band bottom 0.31 eV above r²SCAN's, whose gap is 0.26 eV with the supercell's settings. Unless it is said below, a deep level stays put while those edges move, so its depth changes by that edge's shift.", "The defect is neutral at every Fermi level, with no level in the gap.", "At a charge of 0, it has 4 O at 1.98 to 2.01 Å, where Cd had 4 O at 2.18 to 2.22 Å.", "These energies put the crystal 62 meV per atom above its competing phases of other formulas, so it is taken as level with them, which narrows the chemical potentials' range or fixes them.", "With the Fermi level at the valence-band top, the formation energy is 1.15 eV at a charge of +2. By these runs that charge is never stable, and in a larger cell the defect may not keep it.", "O₂ is taken as no richer than at 1000 K and 1 bar, and all else is at 0 K. No growth is in equilibrium with so unstable a crystal. Its own atoms' chemical potentials are on average 0.06 eV higher than those that are used, and one element's may be many times that, which would shift the formation energies, but not the levels."], "on_the_method": {"known_error": "This sort of defect wasn't checked systematically, but donors' levels deeper than 0.1 eV were 0.4 eV from measured ones on average, and anion vacancies' 0.6 eV; formation energies were 0.5 eV off for Schottky and Frenkel pairs, nearly all in halides, and a like calculation of neutral oxygen vacancies was 0.8 eV off."}}, "run_times": {"this_property": ["Our DFT code, r²SCAN single point (16 atoms, 48 k-points): 9 s on 4 vCPUs (AMD EPYC 9R45).", "Our DFT code, HSE06 single point (16 atoms, 64 k-points): 3.6 min on 16 vCPUs (AMD EPYC 7R43).", "Our DFT code, r²SCAN single point with band energies (16 atoms, 72 k-points, bands at 4 k-points): 23 s on 4 vCPUs (Intel Xeon 6975P-C).", "Our DFT code, r²SCAN DFPT permittivity and Born charges with their ground state (16 atoms, 36 k-points): 8.4 min on 4 vCPUs (AMD EPYC 9R45).", "Our DFT code, r²SCAN DFPT Γ-point phonons with their ground state (16 atoms, 36 k-points): 23 min on 16 vCPUs (AMD EPYC).", "pydefect, finite-size charge corrections, 14 runs: 2 to 3 s each on 4 vCPUs (AMD EPYC), summing to 29 s.", "Its runs, timed or not, include those on the perfect crystal, and any on an element, but not those behind its hull of competing phases."]}}